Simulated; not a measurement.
{"formula": "Gd2O2Te", "space_group": "I4/mmm", "property": "dielectric response", "method": {"name": "r²SCAN finite displacements for the vibrations and the Born charges, by forces and Berry phases, and PBEsol perturbation theory for the electronic permittivity, at 0 K, in its magnetic order and averaged over that order's domains", "program": "dft", "known_error": "In our tests on magnetic insulators, nearly all with a U, PBEsol's electronic permittivity on its own structures was typically 17% above the measured one (17 crystals, whose mean errors ran from 5 to 40%), and in CrN, where it stood in as it does here, both permittivities were about 35% above those of one measured film."}, "notes": ["The indices and the reflectance, at normal incidence, hold well below the gap and above the vibrations, and the polarisability is by Clausius and Mossotti's relation. A single permittivity is a mean over directions, and the single index and the reflectance follow from the mean electronic permittivity. The principal indices are listed lowest first, and the birefringence is their spread.", "Tensors have x along a and y in the plane of a and b, and a Born tensor is that of the atom at its site's listed position, with a row for each direction of the field.", "The listed frequencies are harmonic, at Γ and transverse, with each degenerate set given once. Stability away from Γ wasn't calculated.", "The values leave out spin–orbit coupling.", "The remaining notes are on the crystal's structure and ground state.", "The gap in r²SCAN is typically 20 to 30% too narrow, by our tests.", "r²SCAN can choose the wrong magnetic order, or give one to a crystal that really has none."], "caution": "Some of these results are doubtful; see the notes after them.", "structure": {"cell": {"a": 3.963, "c": 12.617}, "sites": [["Gd", "4e", 0, 0, 0.3388], ["O", "4d", 0, 0.5, 0.25], ["Te", "2a", 0, 0, 0]], "relaxed_in": "r²SCAN", "starting_structure": "a measured one from the Crystallography Open Database"}, "values": {"static_permittivity": 24.1, "electronic_permittivity": 8.03, "ionic_permittivity": 16.1, "refractive_index": 2.83, "principal_refractive_indices": [2.585, 2.949, 2.949], "birefringence": 0.364, "reflectance_below_the_gap": 0.229, "electronic_polarisability_Å3_per_formula_unit": 16.6, "static_permittivity_tensor": [[28.4, 0, 0], [0, 28.4, 0], [0, 0, 15.6]], "electronic_permittivity_tensor": [[8.7, 0, 0], [0, 8.7, 0], [0, 0, 6.68]], "born_charges_e": [{"site": "Gd", "mean": 4.28, "tensor": [[4.48, 0, 0], [0, 4.48, 0], [0, 0, 3.89]]}, {"site": "O", "mean": -3.03, "tensor": [[-3.07, 0, 0], [0, -3.07, 0], [0, 0, -2.94]]}, {"site": "Te", "mean": -2.51, "tensor": [[-2.81, 0, 0], [0, -2.81, 0], [0, 0, -1.91]]}], "infrared_active_frequencies_cm-1": [66, 102, 342, 433], "permittivity_that_each_adds": [9.23, 1.94, 3.89, 1.04], "other_optical_frequencies_cm-1": [118, 187, 348, 490], "highest_polar_longitudinal_frequency_cm-1": 527}, "ground_state": {"method": "r²SCAN", "program": "dft", "energy_above_hull_meV_per_atom": 0, "magnetic_order": "antiferromagnetic"}, "notes_on_the_results": {"notes": ["Perturbation theory here doesn't take r²SCAN with spin, so the electronic permittivity is PBEsol's, on the same structure. HSE06 gave no electronic permittivity. The response to a field didn't converge with the k-points of our usual mesh, and no finer one was run. So PBEsol stood in for HSE06. In our tests PBEsol+U's value was 8 to 34% above HSE06's in seven magnets, and 81% in one with a narrow gap, so it doesn't compare well with another crystal's in HSE06.", "Of the 16.1 that the ions add to the mean permittivity, 9.23 comes from the vibration at 66 cm⁻¹ (kinetic energy 73% Te and 26% Gd), 3.89 from that at 342 cm⁻¹ (92% O) and 1.94 from that at 102 cm⁻¹ (72% Te and 28% Gd). The polar vibrations' mean frequency, weighted by what each adds and taken over inverse squares, is 82 cm⁻¹.", "The lowest optical vibration's kinetic energy is 73% Te and 26% Gd, and the highest one's 100% O.", "The structure's symmetry forbids piezoelectricity.", "For comparison, the crystal was relaxed again and calculated wholly in PBEsol. Its volume there is 3.5% smaller. Its gap on the k-mesh is then 1.32 eV. That gives a mean electronic permittivity of 8.03 and a static one of 23.5, with the lowest vibration at 70 cm⁻¹. That relaxation, and any run in PBEsol with phonons or Berry phases, count in this record's times, but not in its values.", "A separate calculation in HSE06, on the structure that is given, and free to go on to a finer k-mesh, gave a mean electronic permittivity of 6.22.", "The remaining notes are on the crystal's structure and ground state.", "In rougher runs, whose k-points may differ, another magnetic order lies only 0.4 meV per Gd above the one that is given, and has a gap in r²SCAN that is about 0.3 eV narrower."]}, "run_times": {"this_property": ["r²SCAN finite-difference Γ-point phonons with their ground state (10 atoms, 96 k-points, spin-polarised): 1.8 min on 16 vCPUs (Intel Xeon).", "r²SCAN single point with Berry-phase polarisation, 4 runs (10 atoms, 5×5×5 k-mesh, spin-polarised): 28 to 64 s each on 4 vCPUs (Intel Xeon), summing to 3.7 min.", "r²SCAN single point with Berry-phase polarisation, 4 runs (10 atoms, 5×5×5 k-mesh, spin-polarised): 19 to 35 s each on 16 vCPUs (Intel Xeon), summing to 1.9 min.", "HSE06 single point (10 atoms, 36 k-points, spin-polarised): 25 s on 16 vCPUs (Intel Xeon).", "HSE06 DFPT permittivity and Born charges with their ground state (10 atoms, 36 k-points, 48-point k-mesh for the field's response in a reduced basis, 18-point k-mesh for the exact exchange in that response, spin-polarised): 28 min on 32 vCPUs (AMD EPYC).", "PBEsol single point, 3 runs (10 atoms, spin-polarised): from 8 s (48 k-points) to 18 s (200 k-points) on 4 vCPUs, summing to 44 s.", "PBEsol single point with band energies, 2 runs (10 atoms, 200 k-points, spin-polarised): 8 s (bands at 59 k-points) and 11 s (bands at 63 k-points) on 16 vCPUs (AMD EPYC).", "PBEsol single point with band energies, 2 runs (10 atoms, 200 k-points, spin-polarised): 18 s (bands at 22 k-points) and 46 s (bands at 24 k-points) on 4 vCPUs.", "PBEsol DFPT permittivity and Born charges with their ground state (10 atoms, 120 k-points, further k-points of its own for the field's response, spin-polarised): 87 s on 16 vCPUs (Intel Xeon).", "PBEsol relaxation (10 atoms, 48 k-points, spin-polarised, 6 steps): 15 s on 4 vCPUs (AMD EPYC).", "PBEsol DFPT Γ-point phonons, permittivity and Born charges with their ground state (10 atoms, 144 k-points, 1,600-point k-mesh for the field's response in a reduced basis, spin-polarised): 5.1 min on 16 vCPUs (AMD EPYC).", "Together these used 18 vCPU-hours."]}}